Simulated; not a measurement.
{"formula": "AgMg2NpO6", "space_group": "R3", "property": "Bader charges", "method": {"name": "r²SCAN, with Bader's analysis of the density", "program": "our DFT code", "known_error": "In our tests on over 100 crystals, our DFT code's and VASP's mean charges of an element differed by 0.01 e in the median, and by about 0.3 e at most, in perchlorates, where our DFT code's match a calculation with all the electrons."}, "notes": ["Sites are numbered by element in the order of the structure's list, and are given only where an element's atoms differ by 0.05 e or more.", "A Bader charge is not an oxidation state: in a salt it's usually smaller, and in an alloy it also counts how the atoms share the space.", "Our own script averages the atoms' charges, and gives any maximum of the density on a bond between two like atoms of a non-metal or metalloid to those atoms.", "The values leave out spin–orbit coupling.", "The remaining notes are on the crystal's structure and ground state.", "Where empty 5f levels set the gap, that in r²SCAN can be far narrower than a hybrid functional's, and we haven't tested it against measurement.", "With spin–orbit coupling a gap in r²SCAN is usually too narrow, so it needn't be nearer the real one than the gap without."], "structure": {"cell": {"a": 5.402, "c": 14.611}, "sites": [["Ag", "3a", 0, 0, 0], ["Mg", "3a", 0, 0, 0.2087], ["Mg", "3a", 0, 0, 0.7267], ["Np", "3a", 0, 0, 0.5223], ["O", "9b", 0.0049, 0.3406, 0.7898], ["O", "9b", 0.0764, 0.7155, 0.2781]], "relaxed_in": "r²SCAN", "starting_structure": "a calculated one from the Alexandria database"}, "values": {"mean_charges_e": {"Ag": 0.8, "Mg": 1.77, "Np": 2.85, "O": -1.2}, "charges_of_unlike_sites_e": {"O1": -1.23, "O2": -1.16}, "mean_basin_volumes_Å3": {"Ag": 16.7, "Mg": 4.8, "Np": 13.6, "O": 13.9}}, "ground_state": {"method": "r²SCAN", "program": "our DFT code", "energy_above_hull_meV_per_atom": 93, "magnetic_order": "none"}, "run_times": {"this_property": ["Our DFT code, r²SCAN single point with Bader charges (10 atoms, 7×7×7 k-mesh): 42 s on 4 vCPUs (Intel Xeon)."]}}